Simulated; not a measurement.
{"formula": "Tb4Mg3Co2", "space_group": "P2/m", "property": "electric field gradients and quadrupole couplings", "method": {"name": "r²SCAN", "program": "our DFT code", "known_error": "In our tests on 74 crystals, none a known magnet or with a U, 83 quadrupole couplings lay typically 10% from the measured ones, but small ones can be far off, and in four salts with nearly degenerate d orbitals Fe's Mössbauer splittings were mostly 1.6 to 3 times too large."}, "notes": ["The gradients are for atoms at rest. Vzz is the tensor's principal value of largest size. A coupling is the size of eQVzz/h, for the isotope's tabulated quadrupole moment Q (Stone, IAEA, INDC(NDS)-0833, 2021). A site's number counts its element's sites in the structure's order.", "The gradients are those of the magnetic state, whose order, uneven filling of the orbitals or slight distortion can give a site a gradient or an asymmetry that the structure's symmetry forbids. Where it makes a site's atoms differ, the largest is given. An NQR line leaves out the hyperfine field of that order, which would split it.", "In our tests on five metals of lanthanides with 4f in the core, each relaxed in both codes, our DFT code's and VASP's gradients at atoms other than the lanthanide and Pt differed by up to a quarter, and small ones and their asymmetries by more.", "Any hyperfine field from the 4f moments of Tb is left out.", "The remaining notes are on the crystal's structure and ground state.", "Tb is calculated as trivalent, with its 4f electrons held in the core, so their moment and levels are left out. Its PAW file is pslibrary's, regenerated with an added f projector that was set by agreement with VASP.", "r²SCAN puts the magnetic metals Cr, Fe and Co too low in energy beside many of their compounds, so one that has been made can seem unstable, most of all where that element is among its competing phases.", "r²SCAN can give a metal moments that are too large, or that the real one lacks, and can choose the wrong order."], "caution": "Some of these results are doubtful; see the notes after them.", "structure": {"cell": {"a": 7.619, "b": 3.606, "c": 8.374, "beta": 109.37}, "sites": [["Tb", "2m", 0.0943, 0, 0.7225], ["Tb", "2m", 0.3944, 0, 0.1784], ["Mg", "1b", 0, 0.5, 0], ["Mg", "2n", 0.2945, 0.5, 0.4998], ["Co", "2n", 0.3533, 0.5, 0.898]], "relaxed_in": "r²SCAN", "starting_structure": "a calculated one from the Materials Project"}, "values": {"sites": {"Tb1": {"Vzz_1e21_V_per_m2": null}, "Tb2": {"Vzz_1e21_V_per_m2": null}, "Mg1": {"Vzz_1e21_V_per_m2": -1.11, "asymmetry": 0.4, "isotope": "25Mg", "quadrupole_coupling_size_MHz": 5.35, "highest_NQR_line_MHz": 1.56}, "Mg2": {"Vzz_1e21_V_per_m2": 0.61, "asymmetry": 0.96, "isotope": "25Mg", "quadrupole_coupling_size_MHz": 2.92, "highest_NQR_line_MHz": 0.778}, "Co": {"Vzz_1e21_V_per_m2": 3.33, "asymmetry": 0.79, "Vzz_axis": "along b", "isotope": "59Co", "quadrupole_coupling_size_MHz": 33.9, "highest_NQR_line_MHz": 6.77}}}, "ground_state": {"method": "r²SCAN", "program": "our DFT code", "energy_above_hull_meV_per_atom": 3, "magnetic_order_without_4f_moments": "antiferromagnetic"}, "notes_on_the_results": {"notes": ["In 10²¹ V/m², Vzz comes out as +4.3 (asymmetry 0.77) at Tb1 and +3.78 (asymmetry 0.36) at Tb2. That isn't given as a value, since the 4f electrons are frozen as a round shell, which leaves out their own gradient.", "By Löwdin's projections, Co's d orbitals hold 7.90 electrons, and dxy + dx²−y² − (dxz + dyz)/2 − dz² is 0.00, with z along the axis of Vzz. These counts move charge from anions to cations, so they compare only between sites with like neighbours, and to about 0.03 electron. A positive imbalance makes Vzz more positive, but uneven p orbitals, which aren't counted, often outweigh it.", "At Mg1 and Mg2, a coarser mesh of k-points may change the gradient by up to a quarter, or by 0.04 × 10²¹ V/m² where it is small.", "Where the asymmetry is near 1, Vzz's sign and axis say little."]}, "run_times": {"this_property": ["Our DFT code, r²SCAN single point with electric field gradients, 2 runs (18 atoms, spin-polarised): 66 s (216 k-points) and 1.8 min (462 k-points) on 16 vCPUs (AMD EPYC).", "Our DFT code, r²SCAN single point (18 atoms, 210 k-points, spin-polarised): 79 s on 16 vCPUs (AMD EPYC).", "Together these used 67 vCPU-minutes."]}}